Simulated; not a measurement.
{"formula": "Sc6FeAs2", "space_group": "P-62m", "property": "magnetocrystalline anisotropy and orbital moments", "method": {"name": "r²SCAN with spin–orbit coupling, in the projected form, by second variation, summed by tetrahedra", "program": "dft", "known_error": "On 20 ferromagnetic metals in our tests, given their measured structures and orders, it had the measured easy direction for 16 and the anisotropy constant within a factor of two for 10, but another order can reverse its sign. r²SCAN has no unique form for spins that can tilt. On 60 random magnets with small cells, in the DFT code but with smearing, older PAW data and coarser k-meshes, the spin–orbit part in its multicollinear form, which we trust less, differed from the projected form's by a median of 21%, and had the other sign for 6. In the projected form, second variation came within 10% of self-consistent runs for 56 of the 58 of those that had both."}, "notes": ["The anisotropy is for 0 K, and includes the dipolar energy. We haven't tested the orbital moments against measurements.", "An element's sites are numbered as they come in the structure.", "The remaining notes are on the crystal's structure and ground state.", "r²SCAN puts the magnetic metals Cr, Fe and Co too low in energy beside many of their compounds, so one that has been made can seem unstable, most of all where that element is among its competing phases.", "r²SCAN can give a metal moments that are too large, or that the real one lacks, and can choose the wrong order."], "structure": {"cell": {"a": 7.317, "c": 3.876}, "sites": [["Sc", "3f", 0.4022, 0, 0], ["Sc", "3g", 0.7546, 0, 0.5], ["Fe", "1a", 0, 0, 0], ["As", "2d", "1/3", "2/3", 0.5]], "relaxed_in": "r²SCAN", "starting_structure": "a calculated one, made by putting other elements into a structure from the Materials Project or the Crystallography Open Database and relaxing it with the learned potential PET-OMat"}, "values": {"anisotropy_constant_MJ_per_m3": -0.19, "anisotropy_energy_meV_per_magnetic_atom": -0.21, "easy_plane_at_right_angles_to": "c", "direction_is_clear_of_the_k_point_error": true, "orbital_moments_μB": {"spins along c": {"Sc1": -0.004, "Sc2": 0.0, "Fe": 0.038}, "spins along a": {"Sc1": 0.0, "Sc2": -0.003, "Fe": 0.04}}}, "ground_state": {"method": "r²SCAN", "program": "dft", "energy_above_hull_meV_per_atom": 23, "magnetic_order": "ferromagnetic"}, "notes_on_the_results": {"notes": ["Spin–orbit coupling is added to the collinear state by second variation. In r²SCAN the spin moments within atomic spheres are Sc1 −0.08, Sc2 −0.22, Fe 2.27 μB.", "The spins lie in the plane at right angles to c. Along c they cost 0.211 meV per magnetic atom more, so K = −0.188 MJ/m³, to within about 0.010 from the k-points and how they are summed.", "In meV per magnetic atom, the energy along a less that along c is made of −0.184 from spin–orbit coupling in second variation with smearing, −0.021 from removing the smearing and −0.006 from the dipolar fields between the atoms (without a sample's shape). Half the change in each element's spin–orbit energy is Sc +0.002, Fe −0.178, As −0.007. That splits what two elements cause together equally between them, and would add up to the first part if second order were exact.", "Orbital moments are means over a site's atoms, projected on orthogonalised (Löwdin) atomic orbitals, in second variation, and positive where parallel to the atom's spin.", "The dipolar part is summed over the spin density of the run without spin–orbit coupling. It leaves out each atom's field on itself, taking an atom to be all the points that lie nearest to it. With touching spheres as the atoms, it would be −0.008 meV per magnetic atom, in place of −0.006.", "In its projected form, r²SCAN sees the spin density only along the direction that is being tested, so a tilt of the spins away from that direction has no exchange field.", "The finest k-mesh has 2,000 points. The directions' energies are summed on it by tetrahedra, which have no smearing but converge more slowly with the k-mesh. The density, the spin and orbital moments and the elements' shares have a Gaussian smearing of 0.1 eV. The PAW data and the cutoff, of 561 eV, are the defaults of the DFT code."]}, "run_times": {"this_property": ["r²SCAN single point (9 atoms, 250 k-points, spin-polarised): 56 s on 4 vCPUs (Intel Xeon).", "NumPy and SciPy, dipolar sum over the spin density: 8 s on 4 vCPUs (Intel Xeon).", "r²SCAN single point with force-theorem magnetic anisotropy, continued from the converged state (9 atoms, 250 k-points, 2,000-point k-mesh for the non-self-consistent bands, spin-polarised): 8.8 min on 4 vCPUs (Intel Xeon).", "Together these used 39 vCPU-minutes."]}}